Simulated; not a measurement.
{"material": "P4₂/mnm TiO₂(110) on Fm-3m Au(100)", "what": "A dielectric film's permittivity, and the inverse capacitance of its ideal interface, calculated in r²SCAN+rVV10", "check_against_measurements": "The interface capacitance from this method failed its check against measurements, so it is only an ideal, abrupt interface's and shouldn't be taken for a real device's. On six measured capacitors it did worse than guessing, being about 60 m²/F too low for two of amorphous Al₂O₃, for which sapphire stood in, and from 7 too low to 9 too high for the others. The permittivities were far better than guessing, but also missed the bars that were set beforehand: the static one through a few crystals with soft modes, and the electronic one narrowly.", "cell": {"method": "Both lattices are from r²SCAN+rVV10 in VASP, and the electrode is strained to fit the film. This is the pair's smallest fit, whose faces needn't be those that would grow. The learned potential PET-MAD, with D3's dispersion, relaxed 32 placings and chose the endings and how the two lie. r²SCAN+rVV10 in our DFT code then relaxed the stack to 0.01 eV/Å, within any symmetry that it nearly had, and with the electrode's last 3 Å held where that potential left it. The DFT runs have no spin. It wasn't searched for unstable modes, and nothing tests whether the two would react.", "film": {"bulk_lattice_lengths_A": [4.587, 4.587, 2.957], "atoms": 126, "thickness_between_outer_atoms_A": 22.1, "plane_at_the_interface_before_relaxing": "3 O"}, "electrode": {"bulk_lattice_lengths_A": [4.112, 4.112, 4.112], "atoms": 35, "thickness_between_outer_atoms_A": 8.4, "plane_at_the_interface_before_relaxing": "7 Au", "strain_in_the_plane": "+1.7% and −4.4%"}, "shortest_distance_across": "2.25 Å, from the electrode's Au to the film's O"}, "with_frozen_ions": {"method": "r²SCAN+rVV10, with electrons and then holes drawn in by a charged sheet over the film. The ions are frozen.", "program": "our DFT code", "no_value": "The gate changed the filling of the film's own levels by more than our limit, which is 2% of the added carriers, with both electrons and holes. That says nothing of a real stack's leakage, since this functional's gaps are too narrow and the levels may belong to the film's cut faces."}, "bulk_crystal": {"method": "The dielectric response of the film's bulk crystal in r²SCAN+rVV10, along the film's normal, at 0 K and in a fixed cell", "program": "our DFT code", "known_error": "Against measurements, the electronic value was 5% too high on average (41 crystals). The static one was a median of 5% off (43), but up to 60% too high where a mode is soft, and over three times too high in rutile.", "warnings": ["Some of these results are doubtful; see the notes after them."], "pressure_at_this_lattice_GPa": -1.0, "static_permittivity": 311.0, "electronic_permittivity": 6.61, "notes_on_the_results": {"warnings": ["The static dielectric tensor may be off by 0.2% because a polar mode is soft. Rerun with .accuracy('high') and without any SCF tolerance, then compare the two tensors."]}}, "structure": {"about": "As relaxed above. The first 126 atoms are the film's.", "cell_in_the_plane_A": [[2.957, 0.0], [0.0, 19.463]], "symbols": "O Ti Ti O O O O Ti Ti O O O O Ti Ti O O O O Ti Ti O O O O Ti Ti O O O O Ti Ti O O O O Ti Ti O O O O Ti Ti O O O O Ti Ti O O O O Ti Ti O O O O Ti Ti O O O O Ti Ti O O O O Ti Ti O O O O Ti Ti O O O O Ti Ti O O O O Ti Ti O O O O Ti Ti O O O O Ti Ti O O O O Ti Ti O O O O Ti Ti O O O O Ti Ti O O O Au Au Au Au Au Au Au Au Au Au Au Au Au Au Au Au Au Au Au Au Au Au Au Au Au Au Au Au Au Au Au Au Au Au Au", "positions_A": "0.00 3.27 38.49; 0.00 0.02 37.00; 1.48 3.27 37.43; 1.48 5.29 37.34; 1.48 1.24 37.34; 0.00 3.27 35.94; 2.96 19.49 35.21; 0.00 3.27 34.12; 1.48 19.49 33.82; 1.48 1.98 33.96; 1.48 4.56 33.96; 0.00 0.02 32.66; 0.00 3.27 31.96; 0.00 0.02 30.61; 1.48 3.27 30.76; 1.48 5.25 30.69; 1.48 1.28 30.68; 0.00 3.27 29.41; 0.00 0.02 28.70; 0.00 3.27 27.49; 1.48 0.02 27.42; 1.48 1.99 27.44; 1.48 4.55 27.43; 0.00 0.02 26.16; 0.00 3.26 25.46; 0.00 0.02 24.24; 1.48 3.26 24.19; 1.48 5.25 24.18; 1.48 1.28 24.18; 0.00 3.27 22.92; 0.00 0.01 22.20; 2.96 3.25 20.91; 1.48 0.01 21.02; 1.48 1.97 20.95; 1.48 4.55 20.95; 2.96 0.02 19.64; 2.96 3.26 19.00; 2.96 19.48 17.83; 1.48 3.27 17.63; 1.48 5.28 17.57; 1.48 1.25 17.56; 2.96 3.26 16.49; 0.00 9.76 38.48; 0.00 6.51 37.01; 1.48 9.76 37.43; 1.48 11.78 37.33; 1.48 7.73 37.34; 0.00 9.75 35.94; 2.96 6.51 35.21; 0.00 9.76 34.11; 1.48 6.51 33.83; 1.48 8.47 33.95; 1.48 11.04 33.95; 0.00 6.51 32.66; 0.00 9.75 31.95; 0.00 6.51 30.61; 1.48 9.75 30.75; 1.48 11.74 30.68; 1.48 7.77 30.69; 0.00 9.75 29.40; 0.00 6.51 28.70; 0.00 9.76 27.48; 1.48 6.51 27.42; 1.48 8.47 27.43; 1.48 11.03 27.43; 0.00 6.51 26.16; 0.00 9.75 25.45; 0.00 6.51 24.24; 1.48 9.75 24.18; 1.48 11.74 24.17; 1.48 7.77 24.18; 0.00 9.75 22.91; 0.00 6.51 22.20; 2.96 9.74 20.89; 1.48 6.49 21.02; 1.48 8.46 20.93; 1.48 11.04 20.94; 2.96 6.51 19.64; 2.96 9.76 18.98; 0.00 6.51 17.83; 1.48 9.75 17.60; 1.48 11.77 17.55; 1.48 7.74 17.56; 2.96 9.75 16.46; 0.00 16.24 38.48; 0.00 13.00 37.00; 1.48 16.24 37.42; 1.48 18.27 37.33; 1.48 14.22 37.33; 0.00 16.24 35.94; 2.96 13.00 35.21; 0.00 16.24 34.11; 1.48 13.00 33.82; 1.48 14.95 33.95; 1.48 17.53 33.95; 0.00 13.00 32.66; 0.00 16.24 31.95; 0.00 13.00 30.61; 1.48 16.24 30.75; 1.48 18.23 30.68; 1.48 14.26 30.68; 0.00 16.24 29.40; 0.00 13.00 28.69; 0.00 16.24 27.47; 1.48 13.00 27.42; 1.48 14.96 27.43; 1.48 17.52 27.42; 0.00 13.00 26.16; 0.00 16.24 25.45; 0.00 13.00 24.24; 1.48 16.24 24.17; 1.48 18.23 24.18; 1.48 14.25 24.17; 0.00 16.24 22.90; 0.00 13.00 22.19; 2.96 16.23 20.87; 1.48 12.98 21.02; 1.48 14.95 20.92; 1.48 17.53 20.92; 2.96 12.99 19.64; 2.96 16.24 18.96; 2.96 13.00 17.83; 1.48 16.24 17.58; 1.48 18.25 17.54; 1.48 14.23 17.54; 2.96 16.24 16.43; 2.96 14.57 6.00; 1.48 13.18 8.09; 2.96 14.57 10.18; 1.48 13.18 12.25; 2.96 14.53 14.32; 2.96 11.79 6.00; 1.48 10.40 8.09; 2.96 11.79 10.18; 1.48 10.40 12.26; 2.96 11.81 14.32; 2.96 9.01 6.00; 1.48 7.62 8.09; 2.96 9.00 10.17; 1.48 7.62 12.28; 0.00 8.98 14.29; 2.96 6.23 6.00; 1.48 4.84 8.09; 2.96 6.23 10.19; 1.48 4.84 12.26; 2.96 6.23 14.39; 2.96 3.45 6.00; 1.48 2.06 8.09; 2.96 3.44 10.16; 1.48 2.05 12.25; 2.96 3.45 14.25; 2.96 0.67 6.00; 1.48 18.74 8.09; 2.96 0.66 10.19; 1.48 18.73 12.28; 2.96 0.66 14.37; 2.96 17.35 6.00; 1.48 15.96 8.09; 2.96 17.35 10.18; 1.48 15.96 12.27; 2.96 17.38 14.32"}, "run_times": ["structure search with the learned potential PET-MAD and D3 (161 atoms): 209 s on 16 vCPUs (AMD EPYC).", "r²SCAN+rVV10 relaxation of the stack in our DFT code, with no result: 662 s on 16 vCPUs (AMD EPYC).", "r²SCAN+rVV10 relaxation of the stack in our DFT code (161 atoms): 651 s on 32 vCPUs (AMD EPYC).", "r²SCAN+rVV10 gating of the stack with frozen ions in our DFT code, 2 runs (161 atoms): 735 to 853 s each on 32 vCPUs (AMD EPYC).", "r²SCAN+rVV10 dielectric response of the bulk crystal in our DFT code (6 atoms): 30 s on 16 vCPUs (Intel Xeon)."]}